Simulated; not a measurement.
{"formula": "LuPtBi", "space_group": "F-43m", "property": "relaxed structure and ground state", "method": {"name": "PBE+D3", "program": "dft", "in_general": "The crystal is relaxed with density functional theory in a plane-wave PAW code, using PBE+D3, with spin. That is PBE, a GGA functional, with the D3(BJ) correction for dispersion forces. DFT starts from a learned potential's guess (PET-MAD or PET-OMat) where that lies near the starting structure, and from the starting structure too where the guess goes far. A few collinear magnetic orders are tried wherever a moment survives, and the relaxation keeps the starting symmetry unless such an order lowers it. All this is at 0 K, for perfectly ordered crystals, without zero-point energy, spin–orbit coupling or a Hubbard U."}, "structure": {"cell": {"a": 6.597}, "sites": [["Lu", "4a", 0, 0, 0], ["Pt", "4c", 0.25, 0.25, 0.25], ["Bi", "4b", 0.5, 0.5, 0.5]], "relaxed_in": "PBE+D3", "starting_structure": "a calculated one from the Materials Project", "before_relaxation": {"space_group": "F-43m", "cell": {"a": 6.612}, "sites": [["Lu", "4a", 0, 0, 0], ["Pt", "4c", 0.25, 0.25, 0.25], ["Bi", "4b", 0.5, 0.5, 0.5]]}}, "values": {"volume_Å3_per_atom": 23.92, "density_g_per_cm3": 13.4, "formation_energy_eV_per_atom": -0.952, "band_gap_eV": 0.0, "magnetic_order": "none"}, "notes_on_the_results": {"notes": ["Relaxed LuPtBi: space group F-43m, 3 atoms in the primitive cell, 23.92 Å³ per atom, 13.40 g/cm³", "Neighbours: Lu has 4 Pt at 2.86 Å and 6 Bi at 3.30 Å. Pt has 4 Lu at 2.86 Å and 4 Bi at 2.86 Å. Bi has 4 Pt at 2.86 Å and 6 Lu at 3.30 Å.", "Formation energy: −0.952 eV per atom, from hcp Lu (space group P6_3/mmc), fcc Pt (space group Fm-3m) and rhombohedral Bi (space group R-3m).", "Magnetism: no moments. No lower state came from starting with parallel spins.", "Band gap (PBE+D3): none, as the valence and conduction bands overlap, by at least 0.17 eV. The density of states at the Fermi level, averaged over about 0.1 eV, is 0.05 per eV per atom."]}, "run_times": {"this_calculation": ["PBE+D3 single point, 4 runs (3 atoms): from 5 s (5×5×5 k-mesh, spin-polarised) to 7 s (432 k-points, light settings) on 4 vCPUs (AMD EPYC), summing to 24 s.", "PBE+D3 relaxation, 2 runs (3 atoms): 6 s (8×8×8 k-mesh, 4 steps) and 12 s (14×14×14 k-mesh, 3 steps) on 4 vCPUs (AMD EPYC).", "PBE+D3 single point with band energies, 4 runs (3 atoms, 9×9×9 k-mesh): from 5 s (bands at 7 k-points) to 14 s (bands at 333 k-points) on 4 vCPUs (AMD EPYC), summing to 38 s.", "s-dftd3, D3 dispersion energies at several volumes (3 atoms): 1 s on 4 vCPUs (AMD EPYC).", "Together these used 5.4 vCPU-minutes."]}}